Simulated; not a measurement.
{"formula": "YGa6Al5", "space_group": "Cmmm", "property": "plasma frequency and Fermi velocity", "method": {"name": "r²SCAN", "program": "The DFT code and BoltzTraP2 26.3.1", "known_error": "In our tests on 28 metals, its plasma frequencies missed the measured ones by 13% in the median and were mostly too high, most of all in the magnets Fe and FeSn, at 1.7 and 2.6 times the measured."}, "notes": ["BoltzTraP2 interpolated the bands from 5578 irreducible k-points. The sums over the Fermi surface are at 300 K, without spin–orbit coupling. The plasma frequency is Drude's, unscreened. All electrons are taken to have one mean free path λ, which isn't calculated. Correlations that make electrons heavier are left out."], "structure": {"cell": {"a": 4.258, "b": 11.812, "c": 8.424}, "sites": [["Y", "2a", 0, 0, 0], ["Ga", "4l", 0, 0.5, 0.2618], ["Ga", "8n", 0, 0.1687, 0.2723], ["Al", "2d", 0, 0, 0.5], ["Al", "4i", 0, 0.3131, 0], ["Al", "4j", 0, 0.3367, 0.5]], "relaxed_in": "r²SCAN", "starting_structure": "a calculated one from the Alexandria database"}, "values": {"plasma_frequency_eV": 7.02, "rms_fermi_velocity_1e5_m_per_s": 9.53, "resistivity_times_mean_free_path_1e-16_ohm_m2": 10.2, "lowest_plasma_frequency_eV": 6.71, "highest_plasma_frequency_eV": 7.27, "resistivity_times_mean_free_path_along_best_axis_1e-16_ohm_m2": 9.63, "resistivity_times_mean_free_path_along_worst_axis_1e-16_ohm_m2": 11.3}, "ground_state": {"method": "r²SCAN", "program": "dft", "energy_above_hull_meV_per_atom": 141, "magnetic_order": "none"}, "notes_on_the_results": {"notes": ["The plasma frequency is 7.27 eV along a, 7.08 along c and 6.71 along b, with a root mean square of 7.02. On their own k-mesh, these sums have 0.37 states per eV and atom at the Fermi level.", "The resistivity times λ is 9.63 × 10⁻¹⁶ Ω m² along c, 9.71 along a and 11.3 along b, with a harmonic mean of 10.2.", "The remaining notes are on the crystal's structure and ground state.", "The crystal's relaxation began in space group C2/m with 12 atoms in the primitive cell, and ended within 0.03 Å of the higher symmetry of space group Cmmm."]}, "run_times": {"this_property": ["r²SCAN single point with band energies, 11 runs (12 atoms, 240 k-points): from 14 s (bands at 124 k-points) to 47 s (bands at 2,113 k-points) on 16 vCPUs (AMD EPYC), summing to 4.6 min.", "BoltzTraP2, band interpolation and Boltzmann transport, 4 runs (12 atoms, 7 bands): from 7 s (124 irreducible k-points) to 35 s (2,113 irreducible k-points) on 4 vCPUs (AMD EPYC), summing to 75 s.", "BoltzTraP2, band interpolation and Boltzmann transport (12 atoms, 7 bands, 5,578 irreducible k-points): 99 s on 32 vCPUs (AMD EPYC).", "Together these used 2.2 vCPU-hours."]}}